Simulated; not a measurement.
{"formula": "PtO2N2", "space_group": "R-3m", "property": "point defect", "of": {"defect": "C on O's site"}, "method": {"name": "HSE06 supercell at one k-point, with the atoms held where r²SCAN+rVV10 left them after a search in PBEsol, and corrected for its size", "program": "VASP 6.6.1, with our DFT code for the band gap and the permittivities, and pydefect 0.10.1 for the correction"}, "notes": ["Charges from 0 to −2 were calculated, in a supercell of 65 atoms whose images lie 10.2 Å apart. There, at one mean-value k-point, away from Γ, VASP relaxed eight defect structures with PBEsol, and then, with r²SCAN+rVV10, the best at each charge that the defect held. A relaxation stops, often at its first step in the second functional, once it is predicted to gain under 4 meV more in the first or 8 meV in the second, and that gain is counted. One that runs out of steps may have up to 50 meV left. The size correction (after Kumagai and Oba) uses a static permittivity of 2.6 to 7.6 by axis.", "Only the nearest neighbours are listed, so longer bonds may be left out.", "In such a compound of Pt, HSE06's gap may be too wide as well as too narrow, and the levels' depths err with it.", "The remaining notes are on the crystal's structure and ground state.", "In our tests on compounds of Rh, Ir, Pd, Pt or Au with oxygen or a halogen, the gap in r²SCAN+rVV10 was typically 30 to 50% narrower than HSE06's, which may itself be too wide."], "values": {"host_band_gap_eV": 3.35, "stable_charges": [0, -1], "further_charges_may_be_stable": true, "transition_levels": [{"charges": "0/-1", "above_valence_band_eV": 2.21, "below_conduction_band_eV": 1.14}]}, "structure": {"cell": {"a": 3.134, "c": 23.612}, "sites": [["Pt", "3a", 0, 0, 0], ["O", "6c", 0, 0, 0.2942], ["N", "6c", 0, 0, 0.4768]], "relaxed_in": "r²SCAN+rVV10", "starting_structure": "a calculated one from the Alexandria database"}, "ground_state": {"method": "r²SCAN+rVV10", "program": "our DFT code", "energy_above_hull_meV_per_atom": 73, "magnetic_order": "none"}, "notes_on_the_results": {"notes": ["VASP then ran HSE06 on two of the defect's structures and on the perfect cell, with the atoms held. Those are the states that were stable in r²SCAN or might become so, and the hybrid hasn't tested any other charge. The valence-band top is the perfect cell's highest level, moved by r²SCAN's step from its k-point to the true top, and the gap of 3.3 eV is HSE06's by our DFT code. These values leave out spin–orbit coupling, which widens the ground state's gap by 0.02 eV.", "As the Fermi level rises through the gap, the defect's charge goes from 0 to −1. (0/−1) lies 2.21 eV above the valence-band top and 1.14 eV below the conduction-band bottom. No positive state was found to be stable in the gap.", "Counting from the valence-band top, the study from r²SCAN+rVV10's energies, in the same gap, has (0/−1) at 2.34 eV.", "At a charge of −1, with one unpaired electron and 51% of the atoms' spin on one C, it has 3 Pt at 1.98 Å, where O had 3 Pt at 2.03 Å. At a charge of 0, it has 3 Pt at 1.91 Å, where O had 3 Pt at 2.03 Å, and lies 0.3 Å off the site.", "No run was made at a positive charge, since the search stops where PBEsol shows no level of the defect's own for more holes, so such a state isn't ruled out."], "on_the_method": {"known_error": "Only two deep acceptors' levels were checked, which were 0.06 and 0.13 eV deeper than measured."}}, "run_times": {"this_property": ["Our DFT code, r²SCAN single point, 2 runs (5 atoms): 5 s (169 k-points) and 7 s (722 k-points) on 4 vCPUs (AMD EPYC).", "Our DFT code, r²SCAN single point with band energies, 4 runs (5 atoms): from 5 s (169 k-points, bands at 15 k-points) to 6 s (169 k-points, bands at 42 k-points) on 4 vCPUs (AMD EPYC), summing to 22 s.", "Our DFT code, HSE06 single point with band energies (5 atoms, 169 k-points, bands at 4 k-points): 29 s on 16 vCPUs (AMD EPYC).", "Our DFT code, r²SCAN DFPT Γ-point phonons, permittivity and Born charges with their ground state (5 atoms, 338 k-points, further k-points of its own for the field's response): 12 s on 16 vCPUs (AMD EPYC).", "pydefect, finite-size charge corrections, 8 runs: 2 to 3 s each on 4 vCPUs, summing to 22 s.", "Its runs, timed or not, include those on the perfect crystal, and the semilocal search for the defect's structures."]}}